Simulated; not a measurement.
{"formula": "GaCr2Te4", "space_group": "Fd-3m", "property": "magnetocrystalline anisotropy and orbital moments", "method": {"name": "r²SCAN with spin–orbit coupling, by second variation with a local stand-in for r²SCAN's exchange–correlation kernel in the spins' response", "program": "dft", "known_error": "We haven't tested its orbital moments against measurements."}, "notes": ["Orbital moments are means over a site's atoms, within atomic spheres, in second variation, and positive where parallel to the atom's spin.", "The finest k-mesh has 125 points, with 205 empty bands and a smearing of 0.1 eV.", "The remaining notes are on the crystal's structure and ground state.", "r²SCAN+rVV10 can give a metal moments that are too large, or that the real one lacks, and can choose the wrong order."], "structure": {"origin_choice": 2, "cell": {"a": 11.475}, "sites": [["Ga", "8a", 0.125, 0.125, 0.125], ["Cr", "16d", 0.5, 0.5, 0.5], ["Te", "32e", 0.2599, 0.2599, 0.2599]], "relaxed_in": "r²SCAN+rVV10", "starting_structure": "a calculated one from the Alexandria database"}, "values": {"anisotropy_constant_MJ_per_m3": null, "spin_magnetisation_T": 0.41, "orbital_moments_μB": {"spins along a": {"Cr": 0.01, "Te": 0.006}}}, "ground_state": {"method": "r²SCAN+rVV10", "program": "dft", "energy_above_hull_meV_per_atom": 31, "magnetic_order": "ferromagnetic"}, "notes_on_the_results": {"notes": ["Spin–orbit coupling is added to the collinear state by second variation. In r²SCAN the spin moments within atomic spheres are Ga 0.05, Cr 3.37, Te −0.11 μB.", "The crystal and its order are cubic, so to second order in the coupling no direction is favoured. The fourth-order constant that is left isn't calculated. In a metal it is usually some hundredths of a MJ/m³, but can be much more where an atom has a large orbital moment."]}, "run_times": {"this_property": ["r²SCAN single point with force-theorem magnetic anisotropy (14 atoms, 5×5×5 k-mesh, spin-polarised): 32 s on 16 vCPUs (AMD EPYC)."]}}